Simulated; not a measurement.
{"formula": "Ca2Pd3Ga4", "space_group": "Fmmm", "property": "relaxed structure and formation energy", "method": {"name": "r²SCAN", "program": "dft", "known_error": "On alloys and other crystals with few anions or none in our tests, it missed measured formation enthalpies by 0.05 eV per atom and volumes by 1.5% on average. Its competing phases and elements may have used any of our builds. Put on one zero, their energies agreed within 0.13 meV per atom in nine of ten, but about one magnetic run in fifty ended in another state."}, "notes": ["A learned potential took the relaxation's first steps, and DFT finished it. No distortion of lower symmetry was looked for, except any that an order of spins or orbitals brings, so the crystal may be unstable against one.", "The hull is built from a list of measured and predicted phases of these elements, in the same method. Most of those were relaxed by a learned potential and then loosely by DFT, which in a few left the potential's cell as it was.", "In our tests the cohesive energies of 22 transition metals missed by 0.4 eV per atom on average, and a compound carries its elements' errors in proportion.", "The states at the Fermi level are averaged over about 0.1 eV.", "A label such as Pd1 counts that element's sites, in the structure's order.", "The formation energy is relative to fcc Ca, fcc Pd (ferromagnetic in r²SCAN, unlike the real metal; the moments lower that metal by about 10 meV per Pd atom) and α-Ga.", "Our list of phases has no other structure of this formula, so none was compared."], "values": {"formation_energy_eV_per_atom": -0.629, "energy_above_hull_meV_per_atom": 117, "cohesive_energy_eV_per_atom": 3.72, "band_gap_eV": 0.0, "states_at_fermi_level_per_eV_per_atom": 0.41, "unenhanced_sommerfeld_coefficient_mJ_per_K2_per_mol_of_atoms": 0.97, "density_g_per_cm3": 6.61, "volume_Å3_per_atom": 18.94, "magnetic_order": "none", "dimensions_of_bonding": 3, "is_polar": false, "nearest_neighbours_Å": {"Pd–Ga": 2.57, "Ca–Ga": 3.14}, "neighbours": {"Ca": "8 Ga (2 at 3.14, 2 at 3.17 and 4 at 3.28 Å), 6 Pd (2 at 3.23 and 4 at 3.24 Å) and 1 Ca at 3.32 Å", "Pd1": "4 Ga at 2.67 Å, 4 Pd at 2.78 Å and 4 Ca at 3.23 Å [icosahedron]", "Pd2": "4 Ga at 2.57 Å, 4 Pd (2 at 2.77 and 2 at 2.78 Å) and 4 Ca at 3.24 Å [icosahedron]", "Ga": "3 Pd (2 at 2.57 and 1 at 2.67 Å), 3 Ga (1 at 2.68 and 2 at 3.11 Å) and 4 Ca (1 at 3.14, 1 at 3.17 and 2 at 3.28 Å)"}, "lowest_mixture_of_other_formulas": [{"formula": "CaPd3Ga2", "space_group": "Imma", "share_of_atoms": 0.667, "formation_energy_eV_per_atom": -0.818, "structure_is_from": "our own calculations"}, {"formula": "CaGa2", "space_group": "P6_3/mmc", "share_of_atoms": 0.333, "formation_energy_eV_per_atom": -0.601, "structure_is_from": "the Materials Project"}], "energy_above_that_mixture_meV_per_atom": 117}, "structure": {"cell": {"a": 5.539, "b": 9.655, "c": 12.751}, "sites": [["Ca", "8i", 0, 0, 0.3697], ["Pd", "4a", 0, 0, 0], ["Pd", "8e", 0.25, 0.25, 0], ["Ga", "16m", 0, 0.1771, 0.1606]], "relaxed_in": "r²SCAN", "before_relaxation": {"source": "a calculated one from the Alexandria database", "space_group": "Fmmm", "cell": {"a": 5.593, "b": 9.727, "c": 12.846}, "sites": [["Ca", "8i", 0, 0, 0.3699], ["Pd", "4a", 0, 0, 0], ["Pd", "8e", 0.25, 0.25, 0], ["Ga", "16m", 0, 0.1757, 0.1621]]}}, "notes_on_the_results": {"notes": ["No lower state came from starting with parallel spins."]}, "run_times": {"relaxation_and_ground_state": ["The learned potential PET-MAD, first guess at the structure, which DFT may not use (9 atoms): 18 s on 4 vCPUs (AMD EPYC).", "r²SCAN single point, 5 runs (9 atoms): from 13 s (240 k-points, light settings) to 69 s (500 k-points) on 4 vCPUs (Intel Xeon), summing to 2.6 min.", "r²SCAN relaxation (9 atoms, 240 k-points, 5 steps): 12 s on 16 vCPUs (Intel Xeon).", "r²SCAN single point with band energies (9 atoms, 256 k-points, bands at 258 k-points): 16 s on 16 vCPUs (Intel Xeon).", "Together these used 19 vCPU-minutes."]}}